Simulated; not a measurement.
{"material": "PdCu on AlAs(001)", "family": "metallic compounds on III–V and II–VI semiconductors", "design": {"semiconductor": "AlAs", "face": "(001)", "contact": "PdCu"}, "name": "PdCu on AlAs(001)", "semiconductor": "AlAs", "semiconductor_face": "(001)", "contact": "PdCu", "contact_structure": "relaxed from COD 9008813", "contact_space_group": "Pm-3m", "spin": "none, so any magnetic order is left out", "terminating_element": null, "segregated_element": null, "method": "Periodic cells of alternating semiconductor and contact, each with two interfaces and its own orientation of the contact, which takes the strain. The learned potential PET-MAD chose each cell's endings and arrangement. Our DFT code then relaxed all but the semiconductor's middle in r²SCAN (PAW, 480 eV). A barrier joins r²SCAN's Fermi level to the bulk's HSE06 band edges through the electrostatic potential in that middle, with spin–orbit coupling in the valence edge. It and the interface energy are means of the cell's two interfaces. The interface energy is against the bulk semiconductor and the strained contact, whose strain energy is the learned potential's, at the chemical potentials given, which are in the middle of any range that is left free, and against the pure element for any added atoms. That with no reservoir has each cell at the potentials that favour it least, of those that the two crystals allow. A relaxation has settled once its forces are under 0.12 eV/Å and the next step promises under 0.03 eV, or once they are under 0.35 eV/Å and two steps have gained under 0.03 eV.", "check_against_measurements": {"summary": "This method failed its comparison with measurements on such contacts. Against 47 published barriers of cleanly laid contacts on III–V crystals, nearly all pure metals and two on an antimony-covered face, it was 0.30 eV off (root mean square), and 0.19 eV too low on average. The difference between two contacts on one crystal was 0.22 eV off, which is worse than the 0.17 eV of predicting none, though the difference between two semiconductors under one metal did beat that. These compounds, the ordered alloys and interface energies are unchecked. So these values are this method's, and aren't known to be a real contact's.", "properties": {}}, "notes": ["arsenic's chemical potential is against its layers as r²SCAN relaxed them, which lie much further apart than in grey arsenic", "every interface is clean and at 0 K; the search lets the outer 3 to 4 Å of each crystal mix, which for a reactive metal can take up most or all of the contact, as that may be only 11 Å thick", "the search is short and can miss the lowest arrangement, and the barriers have no image lowering or band bending", "the k-mesh is shifted to leave out the zone's centre, so states at a band's very edge aren't sampled; a negative barrier means that the Fermi level lies in the band, and its size is rough", "VASP supplied the band edges' small steps from the k-mesh to the true extrema, and the spin–orbit shift"], "caution": "Some of these results are doubtful; see the notes after them.", "electron_barrier_eV": 0.92, "hole_barrier_eV": 1.08, "hse06_band_gap_eV": 1.99, "interface_energy_J_per_m2": -0.06, "interface_energy_with_no_reservoir_J_per_m2": 0.51, "values_are": "means over the cells", "cells_without_a_result": 0, "barrier_standard_error_eV": 0.07, "barrier_standard_error_is": "from the 0.14 eV by which such a contact's cells usually scatter", "chemical_potentials_against_the_elements_eV": {"Al": -0.63, "As": -0.63, "Pd": -0.13, "Cu": -0.13}, "cells": [{"contact_face": "(100)", "contact_strains_percent": [-4.8, -4.8], "area_angstrom2": 64.4, "formula": "Al35As28Cu32Pd41", "electron_barrier_eV": 0.83, "hole_barrier_eV": 1.17, "interface_energy_J_per_m2": -0.13, "rough_electron_barriers_at_the_semiconductors_upper_and_lower_faces_from_the_field_in_its_middle_eV": [0.96, 0.69], "depth_of_the_deepest_atom_whose_bonding_differs_from_the_bulks_angstrom": 4.2, "k_mesh": [4, 4, 1], "largest_force_eV_per_angstrom": 0.031, "relaxation_settled": true, "thickest_mixed_layer_angstrom": 0.5, "contact_atoms": 73, "contact_atoms_over_3.6_angstrom_from_the_semiconductors": 45, "structure_from_the_learned_potential": {"lattice_angstrom": [[8.028, 0.0, 0.0], [0.0, 8.028, 0.0], [2.017, 2.01, 36.868]], "species": ["Pd", "Pd", "Pd", "Pd", "Pd", "Pd", "Pd", "Pd", "Cu", "Cu", "Cu", "Cu", "Cu", "Cu", "Cu", "Cu", "Pd", "Pd", "Pd", "Pd", "Pd", "Pd", "Pd", "Pd", "Al", "Al", "Al", "Al", "Al", "Al", "As", "As", "As", "As", "Al", "Al", "Al", "Al", "As", "As", "As", "As", "Al", "Al", "Al", "Al", "As", "As", "As", "As", "Al", "Al", "Al", "Al", "As", "As", "As", "As", "Al", "Al", "Al", "Al", "As", "As", "As", "As", "Al", "Al", "Al", "Al", "As", "As", "As", "As", "Al", "Al", "Al", "Al", "As", "As", "As", "As", "Pd", "Al", "Al", "Al", "Al", "Al", "Pd", "Pd", "Pd", "Pd", "Pd", "Pd", "Pd", "Pd", "Cu", "Cu", "Cu", "Cu", "Cu", "Cu", "Cu", "Cu", "Pd", "Pd", "Pd", "Pd", "Pd", "Pd", "Pd", "Pd", "Cu", "Cu", "Cu", "Cu", "Cu", "Cu", "Cu", "Cu", "Pd", "Pd", "Pd", "Pd", "Pd", "Pd", "Pd", "Pd", "Cu", "Cu", "Cu", "Cu", "Cu", "Cu", "Cu", "Cu"], "cartesian_positions_angstrom": [[4.006, 6.008, -15.183], [5.999, 4.012, -15.186], [1.986, 8.027, -15.185], [8.019, 1.995, -15.183], [8.019, 6.03, -15.182], [2.011, 4.013, -15.178], [4.006, 2.017, -15.18], [6.024, 8.027, -15.176], [3.999, 8.025, -13.579], [8.015, 4.012, -13.578], [2.0, 6.023, -13.538], [6.012, 6.015, -13.538], [1.998, 2.005, -13.537], [6.015, 2.012, -13.537], [8.024, 8.026, -13.502], [4.008, 4.014, -13.501], [5.946, 8.024, -11.886], [1.932, 4.011, -11.881], [2.068, 8.024, -11.872], [6.082, 4.011, -11.87], [4.007, 1.957, -11.756], [8.021, 2.049, -11.754], [4.007, 6.063, -11.754], [8.02, 5.971, -11.755], [8.016, 8.024, -10.474], [4.003, 4.01, -10.474], [6.012, 2.001, -10.211], [6.013, 6.019, -10.211], [2.001, 2.003, -10.21], [1.999, 6.017, -10.21], [5.987, 4.009, -8.567], [1.974, 8.022, -8.566], [6.049, 8.023, -8.564], [2.034, 4.008, -8.565], [8.022, 4.014, -7.126], [4.009, 0.001, -7.125], [4.012, 4.014, -7.077], [8.026, 0.0, -7.076], [4.014, 6.032, -5.697], [4.014, 1.995, -5.696], [8.028, 6.009, -5.696], [8.028, 2.019, -5.697], [6.021, 2.007, -4.257], [6.021, 6.021, -4.257], [2.007, 2.007, -4.257], [2.007, 6.021, -4.257], [6.021, 4.014, -2.838], [6.021, 0.0, -2.838], [2.007, 4.014, -2.838], [2.007, 0.0, -2.838], [0.0, 0.0, -1.419], [0.0, 4.014, -1.419], [4.014, 0.0, -1.419], [4.014, 4.014, -1.419], [0.0, 2.007, 0.0], [0.0, 6.021, 0.0], [4.014, 2.007, 0.0], [4.014, 6.021, 0.0], [2.007, 6.021, 1.419], [2.007, 2.007, 1.419], [6.021, 6.021, 1.419], [6.021, 2.007, 1.419], [2.007, 0.0, 2.838], [2.007, 4.014, 2.838], [6.021, 0.0, 2.838], [6.021, 4.014, 2.838], [4.014, 4.014, 4.257], [4.014, 0.0, 4.257], [8.028, 4.014, 4.257], [8.028, 0.0, 4.257], [4.03, 6.02, 5.713], [3.974, 2.007, 5.672], [8.012, 6.02, 5.712], [8.068, 2.006, 5.673], [6.02, 2.014, 6.974], [2.006, 6.022, 7.095], [2.008, 2.005, 7.14], [6.021, 6.025, 7.172], [6.025, 3.892, 8.504], [6.023, 0.13, 8.503], [2.009, 4.027, 8.611], [2.008, 8.01, 8.613], [6.01, 6.023, 9.871], [7.938, 7.957, 10.175], [4.1, 7.958, 10.175], [7.94, 4.09, 10.177], [4.1, 4.09, 10.177], [2.005, 2.014, 10.399], [4.062, 2.01, 11.696], [7.974, 2.009, 11.697], [2.004, 7.963, 11.751], [2.005, 4.083, 11.763], [0.033, 6.023, 11.816], [3.976, 6.024, 11.822], [6.018, 0.013, 11.857], [6.019, 4.006, 11.856], [2.006, 2.008, 13.422], [6.021, 6.024, 13.474], [3.989, 0.028, 13.482], [0.02, 0.024, 13.482], [0.017, 3.998, 13.483], [3.994, 3.996, 13.483], [6.017, 2.011, 13.489], [2.001, 6.029, 13.514], [6.019, 0.003, 15.114], [6.02, 4.017, 15.116], [4.017, 6.024, 15.118], [2.006, 4.0, 15.126], [8.022, 6.024, 15.123], [0.01, 2.01, 15.128], [2.006, 0.021, 15.13], [4.002, 2.01, 15.131], [8.025, 4.019, 16.764], [6.02, 2.01, 16.759], [8.024, 0.003, 16.765], [6.019, 6.025, 16.766], [4.015, 4.02, 16.764], [2.006, 2.012, 16.781], [4.016, 0.002, 16.765], [2.007, 6.024, 16.756], [6.021, 4.014, 18.404], [4.02, 2.01, 18.407], [6.021, 0.006, 18.405], [4.011, 6.024, 18.404], [2.007, 4.023, 18.407], [8.022, 2.01, 18.406], [2.007, -0.003, 18.406], [8.031, 6.024, 18.404], [8.028, 4.016, 20.046], [6.023, 2.011, 20.056], [8.029, 0.005, 20.046], [6.02, 6.023, 20.035], [4.016, 4.019, 20.046], [2.006, 2.01, 20.035], [4.015, 0.002, 20.046], [2.009, 6.024, 20.055]]}, "structure_relaxed_in_r2scan": {"lattice_angstrom": [[8.028, 0.0, 0.0], [0.0, 8.028, 0.0], [2.018, 2.01, 36.828]], "species": ["Pd", "Pd", "Pd", "Pd", "Pd", "Pd", "Pd", "Pd", "Cu", "Cu", "Cu", "Cu", "Cu", "Cu", "Cu", "Cu", "Pd", "Pd", "Pd", "Pd", "Pd", "Pd", "Pd", "Pd", "Al", "Al", "Al", "Al", "Al", "Al", "As", "As", "As", "As", "Al", "Al", "Al", "Al", "As", "As", "As", "As", "Al", "Al", "Al", "Al", "As", "As", "As", "As", "Al", "Al", "Al", "Al", "As", "As", "As", "As", "Al", "Al", "Al", "Al", "As", "As", "As", "As", "Al", "Al", "Al", "Al", "As", "As", "As", "As", "Al", "Al", "Al", "Al", "As", "As", "As", "As", "Pd", "Al", "Al", "Al", "Al", "Al", "Pd", "Pd", "Pd", "Pd", "Pd", "Pd", "Pd", "Pd", "Cu", "Cu", "Cu", "Cu", "Cu", "Cu", "Cu", "Cu", "Pd", "Pd", "Pd", "Pd", "Pd", "Pd", "Pd", "Pd", "Cu", "Cu", "Cu", "Cu", "Cu", "Cu", "Cu", "Cu", "Pd", "Pd", "Pd", "Pd", "Pd", "Pd", "Pd", "Pd", "Cu", "Cu", "Cu", "Cu", "Cu", "Cu", "Cu", "Cu"], "cartesian_positions_angstrom": [[4.005, 6.012, -15.157], [6.003, 4.013, -15.152], [1.988, 8.027, -15.151], [8.019, 1.998, -15.155], [8.019, 6.029, -15.153], [2.007, 4.013, -15.145], [4.005, 2.014, -15.154], [6.022, 8.027, -15.143], [4.002, 8.026, -13.566], [8.016, 4.013, -13.566], [2.001, 6.023, -13.533], [6.01, 6.017, -13.533], [2.0, 2.004, -13.533], [6.012, 2.01, -13.533], [8.022, 8.028, -13.503], [4.008, 4.014, -13.505], [5.971, 8.027, -11.903], [1.956, 4.013, -11.903], [2.04, 8.027, -11.895], [6.055, 4.013, -11.896], [4.006, 1.961, -11.755], [8.019, 2.054, -11.756], [4.006, 6.066, -11.754], [8.02, 5.973, -11.756], [8.016, 8.027, -10.497], [4.003, 4.013, -10.492], [6.01, 2.006, -10.22], [6.01, 6.02, -10.22], [2.0, 2.009, -10.22], [2.0, 6.018, -10.219], [6.003, 4.013, -8.567], [1.986, 8.027, -8.568], [6.035, 8.027, -8.566], [2.018, 4.013, -8.565], [8.024, 4.014, -7.12], [4.01, 0.0, -7.123], [4.012, 4.014, -7.081], [8.026, 0.0, -7.08], [4.013, 6.033, -5.686], [4.013, 1.995, -5.686], [8.027, 6.009, -5.685], [8.027, 2.019, -5.685], [6.021, 2.007, -4.257], [6.021, 6.021, -4.257], [2.007, 2.007, -4.257], [2.007, 6.021, -4.257], [6.021, 4.014, -2.838], [6.021, 0.0, -2.838], [2.007, 4.014, -2.838], [2.007, 0.0, -2.838], [0.0, 0.0, -1.419], [0.0, 4.014, -1.419], [4.014, 0.0, -1.419], [4.014, 4.014, -1.419], [0.0, 2.007, 0.0], [0.0, 6.021, 0.0], [4.014, 2.007, 0.0], [4.014, 6.021, 0.0], [2.007, 6.021, 1.419], [2.007, 2.007, 1.419], [6.021, 6.021, 1.419], [6.021, 2.007, 1.419], [2.007, 0.0, 2.838], [2.007, 4.014, 2.838], [6.021, 0.0, 2.838], [6.021, 4.014, 2.838], [4.014, 4.014, 4.257], [4.014, 0.0, 4.257], [8.028, 4.014, 4.257], [8.028, 0.0, 4.257], [4.035, 6.021, 5.704], [3.988, 2.007, 5.662], [8.01, 6.021, 5.704], [8.057, 2.007, 5.662], [6.022, 2.009, 7.005], [2.008, 6.022, 7.091], [2.009, 2.006, 7.126], [6.022, 6.021, 7.193], [6.023, 3.892, 8.526], [6.023, 0.124, 8.524], [2.009, 4.026, 8.595], [2.009, 8.016, 8.597], [6.019, 6.023, 9.904], [7.952, 7.951, 10.193], [4.093, 7.949, 10.193], [7.955, 4.095, 10.194], [4.09, 4.097, 10.194], [2.008, 2.012, 10.417], [4.061, 2.009, 11.7], [7.984, 2.009, 11.701], [2.009, 7.985, 11.788], [2.009, 4.06, 11.796], [0.038, 6.023, 11.824], [3.978, 6.023, 11.828], [6.022, 0.002, 11.862], [6.022, 4.016, 11.859], [2.009, 2.007, 13.427], [6.024, 6.022, 13.477], [4.004, 0.027, 13.483], [0.014, 0.025, 13.482], [0.01, 3.994, 13.483], [4.008, 3.992, 13.483], [6.022, 2.011, 13.473], [2.007, 6.026, 13.506], [6.023, 0.007, 15.094], [6.023, 4.012, 15.098], [4.021, 6.023, 15.106], [2.009, 4.002, 15.099], [8.024, 6.023, 15.108], [0.01, 2.009, 15.116], [2.009, 0.017, 15.105], [4.008, 2.01, 15.117], [8.03, 4.022, 16.746], [6.022, 2.008, 16.741], [8.027, -0.003, 16.746], [6.023, 6.025, 16.742], [4.015, 4.022, 16.746], [2.01, 2.012, 16.762], [4.019, -0.002, 16.746], [2.009, 6.022, 16.735], [6.023, 4.017, 18.388], [4.021, 2.01, 18.386], [6.023, 0.002, 18.391], [4.015, 6.024, 18.385], [2.009, 4.025, 18.397], [8.025, 2.01, 18.383], [2.009, -0.006, 18.393], [8.031, 6.023, 18.388], [8.028, 4.013, 20.027], [6.025, 2.011, 20.038], [8.03, 0.006, 20.027], [6.021, 6.022, 20.021], [4.019, 4.017, 20.027], [2.007, 2.009, 20.02], [4.016, 0.002, 20.027], [2.011, 6.025, 20.044]]}}, {"contact_face": "(100)", "contact_strains_percent": [-4.8, -4.8], "area_angstrom2": 80.6, "formula": "Al51As44Cu39Pd51", "electron_barrier_eV": 0.93, "hole_barrier_eV": 1.06, "interface_energy_J_per_m2": -0.15, "k_mesh": [4, 4, 1], "largest_force_eV_per_angstrom": 0.059, "relaxation_settled": true, "thickest_mixed_layer_angstrom": 4.7, "contact_atoms": 90, "contact_atoms_over_3.6_angstrom_from_the_semiconductors": 33, "structure_from_the_learned_potential": {"lattice_angstrom": [[4.014, 8.028, 0.0], [-8.028, 4.014, 0.0], [3.543, 0.331, 40.565]], "species": ["Pd", "Pd", "Pd", "Pd", "Pd", "Pd", "Pd", "Pd", "Pd", "Pd", "Cu", "Cu", "Al", "Al", "Cu", "Cu", "Cu", "Cu", "Cu", "Cu", "Cu", "Pd", "Cu", "Al", "Pd", "Pd", "Pd", "Al", "Pd", "Pd", "Al", "Al", "Pd", "Pd", "Pd", "Pd", "As", "As", "As", "As", "As", "Pd", "Al", "Al", "Al", "Al", "Al", "As", "As", "As", "As", "As", "Al", "Al", "Al", "Al", "Al", "As", "As", "As", "As", "As", "Al", "Al", "Al", "Al", "Al", "As", "As", "As", "As", "As", "Al", "Al", "Al", "Al", "Al", "As", "As", "As", "As", "As", "Al", "Al", "Al", "Al", "Al", "As", "As", "As", "As", "As", "Al", "Al", "Al", "Al", "Al", "As", "As", "As", "As", "As", "Al", "Al", "Al", "Al", "Al", "As", "As", "As", "As", "As", "Al", "Al", "Al", "Al", "Al", "Pd", "As", "As", "As", "Pd", "As", "Pd", "Al", "Pd", "Pd", "Pd", "Pd", "Al", "Al", "Al", "Pd", "Pd", "Pd", "Cu", "Cu", "Cu", "Cu", "Cu", "Cu", "Cu", "Cu", "Cu", "Al", "Pd", "Pd", "Pd", "Pd", "Pd", "Pd", "Pd", "Pd", "Pd", "Pd", "Cu", "Cu", "Cu", "Cu", "Cu", "Cu", "Cu", "Cu", "Cu", "Cu", "Pd", "Pd", "Pd", "Pd", "Pd", "Pd", "Pd", "Pd", "Pd", "Pd", "Cu", "Cu", "Cu", "Cu", "Cu", "Cu", "Cu", "Cu", "Cu", "Cu"], "cartesian_positions_angstrom": [[-2.517, 3.771, -17.547], [0.77, 6.149, -17.52], [0.36, 3.309, -17.544], [-2.098, 6.602, -17.528], [-5.305, 4.166, -17.391], [-0.101, 0.522, -17.336], [-4.472, 9.784, -17.326], [-4.872, 6.947, -17.387], [1.087, 8.97, -17.288], [-1.657, 9.406, -17.246], [-0.862, 4.932, -15.931], [-1.277, 2.294, -15.858], [-3.275, 8.148, -15.848], [-4.035, 2.783, -15.796], [1.821, 4.43, -15.79], [-0.464, 7.497, -15.754], [-3.545, 5.398, -15.741], [2.235, 7.244, -15.684], [-6.48, 5.744, -15.709], [-2.894, 11.13, -15.613], [1.051, 8.992, -14.514], [-1.569, 9.358, -14.284], [-4.848, 6.868, -14.285], [0.289, 3.239, -14.092], [-4.576, 9.594, -14.145], [-0.274, 0.724, -14.083], [-2.194, 3.89, -14.006], [-1.87, 6.428, -13.946], [0.581, 5.754, -13.943], [-4.97, 4.193, -13.746], [-2.952, 11.08, -12.948], [2.147, 7.313, -12.732], [-3.2, 7.91, -12.479], [-0.307, 7.845, -12.327], [1.856, 3.726, -12.219], [-2.173, 1.779, -12.2], [-0.54, 10.292, -11.952], [-4.304, 5.781, -11.853], [0.249, 1.72, -11.743], [0.106, 5.489, -11.452], [-4.22, 9.872, -11.185], [-2.207, 4.397, -11.124], [-1.978, 6.806, -10.67], [-5.972, 6.06, -10.025], [-2.077, 10.154, -9.931], [-1.803, 2.054, -9.858], [1.83, 5.99, -9.757], [-1.979, 8.088, -8.579], [-2.016, 4.123, -8.587], [-6.017, 4.101, -8.531], [2.002, 8.057, -8.481], [-6.025, 7.963, -8.455], [-3.987, 4.01, -7.138], [-0.047, 4.0, -7.11], [-3.983, 7.999, -7.104], [-0.01, 8.047, -7.084], [-8.012, 4.016, -7.079], [-0.006, 10.051, -5.683], [-3.999, 6.001, -5.686], [-4.005, 10.017, -5.694], [-0.011, 2.006, -5.673], [-0.002, 6.02, -5.694], [2.007, 6.021, -4.257], [-2.007, 2.007, -4.257], [-2.007, 6.021, -4.257], [-2.007, 10.034, -4.257], [-6.021, 6.021, -4.257], [2.007, 8.028, -2.838], [-2.007, 4.014, -2.838], [-2.007, 8.028, -2.838], [-6.021, 4.014, -2.838], [2.007, 4.014, -2.838], [-4.014, 8.028, -1.419], [4.014, 8.028, -1.419], [0.0, 4.014, -1.419], [0.0, 8.028, -1.419], [-4.014, 4.014, -1.419], [-4.014, 10.034, 0.0], [0.0, 2.007, 0.0], [0.0, 6.021, 0.0], [-4.014, 2.007, 0.0], [-4.014, 6.021, 0.0], [-2.007, 6.021, 1.419], [-2.007, 10.034, 1.419], [-6.021, 6.021, 1.419], [2.007, 6.021, 1.419], [-2.007, 2.007, 1.419], [-2.007, 8.028, 2.838], [-6.021, 4.014, 2.838], [2.007, 4.014, 2.838], [2.007, 8.028, 2.838], [-2.007, 4.014, 2.838], [0.0, 4.014, 4.257], [0.0, 8.028, 4.257], [-4.014, 4.014, 4.257], [-4.014, 8.028, 4.257], [0.0, 0.0, 4.257], [0.005, 6.021, 5.688], [-4.028, 2.011, 5.671], [-4.014, 6.017, 5.695], [-3.996, 10.041, 5.693], [-0.0, 1.998, 5.681], [-2.026, 2.013, 7.064], [2.02, 5.991, 7.09], [-1.999, 6.027, 7.109], [-6.032, 5.992, 7.109], [-1.989, 10.082, 7.126], [1.973, 8.018, 8.464], [-1.979, 4.006, 8.489], [-6.013, 7.973, 8.522], [-2.04, 8.083, 8.528], [-5.939, 4.035, 8.623], [0.022, 3.93, 9.925], [3.935, 7.957, 9.911], [-0.0, 8.004, 9.935], [-4.085, 7.784, 10.033], [-3.802, 4.344, 10.125], [-2.18, 8.956, 11.121], [-3.789, 2.08, 11.268], [-0.35, 5.938, 11.307], [-4.812, 9.991, 11.283], [-6.013, 3.792, 11.306], [-0.343, 1.951, 11.377], [-2.972, 6.139, 11.592], [-5.508, 6.224, 12.029], [0.804, 4.034, 12.768], [1.385, 6.866, 12.936], [-4.166, 8.154, 13.022], [-2.143, 1.886, 13.116], [-1.336, 7.551, 13.194], [-1.794, 4.496, 13.279], [-3.518, 10.665, 13.303], [-0.976, 10.029, 13.388], [-7.316, 5.179, 13.438], [-4.342, 4.676, 13.549], [-2.881, 6.365, 14.73], [-5.692, 6.725, 14.728], [-0.095, 5.749, 14.767], [2.933, 7.986, 14.831], [2.563, 5.384, 14.823], [-0.496, 2.969, 14.84], [0.366, 8.377, 14.874], [-2.629, 8.915, 14.996], [-6.17, 3.588, 15.084], [-3.365, 3.072, 15.154], [-1.75, 4.554, 16.377], [-4.523, 4.976, 16.439], [-7.358, 5.344, 16.448], [1.064, 4.121, 16.528], [-2.072, 1.623, 16.567], [-1.324, 7.282, 16.56], [-3.844, 10.5, 16.593], [-4.204, 7.717, 16.564], [-0.945, 10.017, 16.633], [1.446, 6.858, 16.638], [-6.187, 3.74, 18.113], [-2.619, 8.863, 18.223], [-2.947, 6.092, 18.178], [-3.314, 3.341, 18.108], [3.098, 8.088, 18.24], [-5.38, 9.272, 18.291], [-5.792, 6.507, 18.189], [0.285, 8.458, 18.236], [-0.157, 5.646, 18.243], [-0.525, 2.94, 18.162], [-3.716, 10.528, 19.869], [-4.166, 7.652, 19.891], [-4.563, 4.872, 19.785], [-0.939, 10.146, 19.75], [1.467, 6.909, 19.901], [1.043, 4.058, 19.916], [-7.37, 5.302, 19.818], [-1.358, 7.295, 19.833], [-1.774, 4.459, 19.844], [-2.156, 1.707, 19.795], [-6.121, 3.727, 21.495], [-2.465, 8.912, 21.465], [-2.959, 6.024, 21.474], [-3.381, 3.266, 21.518], [3.082, 8.183, 21.493], [-5.326, 9.308, 21.457], [-5.783, 6.39, 21.509], [0.237, 8.598, 21.473], [-0.213, 5.707, 21.453], [-0.604, 2.821, 21.499]]}, "structure_relaxed_in_r2scan": {"lattice_angstrom": [[4.014, 8.028, 0.0], [-8.028, 4.014, 0.0], [3.533, 0.328, 40.512]], "species": ["Pd", "Pd", "Pd", "Pd", "Pd", "Pd", "Pd", "Pd", "Pd", "Pd", "Cu", "Cu", "Al", "Al", "Cu", "Cu", "Cu", "Cu", "Cu", "Cu", "Cu", "Pd", "Cu", "Al", "Pd", "Pd", "Pd", "Al", "Pd", "Pd", "Al", "Al", "Pd", "Pd", "Pd", "Pd", "As", "As", "As", "As", "As", "Pd", "Al", "Al", "Al", "Al", "Al", "As", "As", "As", "As", "As", "Al", "Al", "Al", "Al", "Al", "As", "As", "As", "As", "As", "Al", "Al", "Al", "Al", "Al", "As", "As", "As", "As", "As", "Al", "Al", "Al", "Al", "Al", "As", "As", "As", "As", "As", "Al", "Al", "Al", "Al", "Al", "As", "As", "As", "As", "As", "Al", "Al", "Al", "Al", "Al", "As", "As", "As", "As", "As", "Al", "Al", "Al", "Al", "Al", "As", "As", "As", "As", "As", "Al", "Al", "Al", "Al", "Al", "Pd", "As", "As", "As", "Pd", "As", "Pd", "Al", "Pd", "Pd", "Pd", "Pd", "Al", "Al", "Al", "Pd", "Pd", "Pd", "Cu", "Cu", "Cu", "Cu", "Cu", "Cu", "Cu", "Cu", "Cu", "Al", "Pd", "Pd", "Pd", "Pd", "Pd", "Pd", "Pd", "Pd", "Pd", "Pd", "Cu", "Cu", "Cu", "Cu", "Cu", "Cu", "Cu", "Cu", "Cu", "Cu", "Pd", "Pd", "Pd", "Pd", "Pd", "Pd", "Pd", "Pd", "Pd", "Pd", "Cu", "Cu", "Cu", "Cu", "Cu", "Cu", "Cu", "Cu", "Cu", "Cu"], "cartesian_positions_angstrom": [[-2.491, 3.781, -17.534], [0.768, 6.14, -17.49], [0.356, 3.322, -17.501], [-2.07, 6.598, -17.525], [-5.295, 4.185, -17.364], [-0.096, 0.539, -17.308], [-4.47, 9.787, -17.3], [-4.866, 6.955, -17.381], [1.108, 8.977, -17.262], [-1.65, 9.412, -17.234], [-0.881, 4.94, -15.899], [-1.285, 2.315, -15.827], [-3.26, 8.144, -15.854], [-4.017, 2.783, -15.802], [1.848, 4.426, -15.774], [-0.465, 7.508, -15.75], [-3.531, 5.412, -15.763], [2.242, 7.245, -15.684], [-6.465, 5.767, -15.696], [-2.877, 11.144, -15.612], [1.057, 8.971, -14.502], [-1.569, 9.375, -14.283], [-4.816, 6.883, -14.26], [0.302, 3.254, -14.085], [-4.546, 9.629, -14.15], [-0.278, 0.719, -14.099], [-2.207, 3.916, -13.97], [-1.868, 6.441, -13.928], [0.595, 5.764, -13.962], [-4.986, 4.221, -13.842], [-2.918, 11.116, -12.919], [2.153, 7.317, -12.728], [-3.169, 7.942, -12.459], [-0.282, 7.855, -12.332], [1.885, 3.798, -12.206], [-2.186, 1.772, -12.191], [-0.573, 10.286, -11.918], [-4.313, 5.803, -11.882], [0.258, 1.737, -11.755], [0.094, 5.485, -11.463], [-4.224, 9.905, -11.183], [-2.27, 4.354, -11.136], [-1.996, 6.753, -10.666], [-5.976, 6.033, -10.036], [-2.084, 10.13, -9.92], [-1.781, 2.043, -9.847], [1.82, 5.974, -9.779], [-1.989, 8.069, -8.574], [-2.024, 4.102, -8.57], [-6.017, 4.089, -8.519], [1.995, 8.04, -8.486], [-6.032, 7.948, -8.467], [-3.987, 3.999, -7.124], [-0.051, 3.997, -7.116], [-3.99, 7.997, -7.109], [-0.015, 8.041, -7.086], [-8.02, 4.014, -7.079], [-0.01, 10.041, -5.672], [-4.004, 6.002, -5.68], [-4.007, 10.015, -5.689], [-0.011, 2.007, -5.668], [-0.001, 6.014, -5.689], [2.007, 6.021, -4.257], [-2.007, 2.007, -4.257], [-2.007, 6.021, -4.257], [-2.007, 10.034, -4.257], [-6.021, 6.021, -4.257], [2.007, 8.028, -2.838], [-2.007, 4.014, -2.838], [-2.007, 8.028, -2.838], [-6.021, 4.014, -2.838], [2.007, 4.014, -2.838], [-4.014, 8.028, -1.419], [4.014, 8.028, -1.419], [0.0, 4.014, -1.419], [0.0, 8.028, -1.419], [-4.014, 4.014, -1.419], [-4.014, 10.034, 0.0], [0.0, 2.007, 0.0], [0.0, 6.021, 0.0], [-4.014, 2.007, 0.0], [-4.014, 6.021, 0.0], [-2.007, 6.021, 1.419], [-2.007, 10.034, 1.419], [-6.021, 6.021, 1.419], [2.007, 6.021, 1.419], [-2.007, 2.007, 1.419], [-2.007, 8.028, 2.838], [-6.021, 4.014, 2.838], [2.007, 4.014, 2.838], [2.007, 8.028, 2.838], [-2.007, 4.014, 2.838], [0.0, 4.014, 4.257], [0.0, 8.028, 4.257], [-4.014, 4.014, 4.257], [-4.014, 8.028, 4.257], [0.0, 0.0, 4.257], [-0.001, 6.017, 5.678], [-4.032, 2.013, 5.666], [-4.015, 6.016, 5.692], [-3.996, 10.04, 5.686], [-0.002, 2.0, 5.676], [-2.028, 2.021, 7.069], [2.013, 5.98, 7.084], [-1.997, 6.024, 7.118], [-6.034, 5.987, 7.114], [-1.992, 10.07, 7.132], [1.952, 8.011, 8.44], [-1.988, 4.011, 8.506], [-6.0, 7.971, 8.524], [-2.051, 8.075, 8.524], [-5.949, 4.022, 8.615], [0.03, 3.929, 9.926], [3.91, 7.936, 9.876], [-0.011, 8.029, 9.929], [-4.066, 7.799, 10.047], [-3.826, 4.339, 10.141], [-2.186, 8.966, 11.193], [-3.767, 2.093, 11.268], [-0.329, 5.96, 11.283], [-4.86, 9.982, 11.273], [-6.073, 3.822, 11.317], [-0.287, 1.916, 11.356], [-2.954, 6.152, 11.62], [-5.518, 6.228, 12.022], [0.802, 4.036, 12.872], [1.374, 6.848, 12.948], [-4.224, 8.137, 13.006], [-2.102, 1.927, 13.16], [-1.307, 7.524, 13.228], [-1.782, 4.538, 13.339], [-3.541, 10.658, 13.303], [-0.976, 10.028, 13.419], [-7.31, 5.192, 13.467], [-4.353, 4.655, 13.516], [-2.932, 6.369, 14.73], [-5.675, 6.712, 14.749], [-0.076, 5.763, 14.801], [2.951, 7.99, 14.858], [2.586, 5.39, 14.836], [-0.481, 2.951, 14.888], [0.393, 8.398, 14.892], [-2.656, 8.905, 14.975], [-6.174, 3.594, 15.081], [-3.37, 3.078, 15.174], [-1.752, 4.56, 16.353], [-4.532, 4.969, 16.436], [-7.355, 5.327, 16.459], [1.079, 4.126, 16.518], [-2.072, 1.628, 16.577], [-1.336, 7.295, 16.524], [-3.823, 10.489, 16.587], [-4.193, 7.72, 16.579], [-0.956, 10.02, 16.614], [1.453, 6.87, 16.634], [-6.17, 3.739, 18.121], [-2.593, 8.863, 18.225], [-2.935, 6.079, 18.168], [-3.316, 3.344, 18.102], [3.105, 8.085, 18.227], [-5.377, 9.278, 18.285], [-5.789, 6.501, 18.183], [0.268, 8.464, 18.222], [-0.168, 5.656, 18.218], [-0.527, 2.948, 18.148], [-3.717, 10.529, 19.843], [-4.156, 7.65, 19.861], [-4.557, 4.873, 19.773], [-0.934, 10.146, 19.742], [1.461, 6.913, 19.873], [1.042, 4.063, 19.881], [-7.37, 5.309, 19.8], [-1.349, 7.296, 19.823], [-1.771, 4.461, 19.835], [-2.153, 1.704, 19.768], [-6.124, 3.72, 21.47], [-2.472, 8.913, 21.439], [-2.967, 6.03, 21.453], [-3.381, 3.265, 21.498], [3.093, 8.187, 21.462], [-5.319, 9.302, 21.404], [-5.779, 6.398, 21.47], [0.243, 8.601, 21.453], [-0.206, 5.703, 21.426], [-0.602, 2.829, 21.476]]}}, {"contact_face": "(100)", "contact_strains_percent": [0.4, 0.4], "area_angstrom2": 80.6, "formula": "Al47As40Cu36Pd47", "electron_barrier_eV": 1.05, "hole_barrier_eV": 0.95, "interface_energy_J_per_m2": 0.02, "rough_electron_barriers_at_the_semiconductors_upper_and_lower_faces_from_the_field_in_its_middle_eV": [0.84, 1.25], "k_mesh": [4, 4, 1], "largest_force_eV_per_angstrom": 0.072, "relaxation_settled": true, "thickest_mixed_layer_angstrom": 4.6, "contact_atoms": 83, "contact_atoms_over_3.6_angstrom_from_the_semiconductors": 33, "structure_from_the_learned_potential": {"lattice_angstrom": [[4.014, 8.028, 0.0], [-8.028, 4.014, 0.0], [-0.628, -3.809, 37.646]], "species": ["Pd", "Pd", "Pd", "Pd", "Pd", "Pd", "Pd", "Pd", "Pd", "Cu", "Cu", "Cu", "Cu", "Cu", "Cu", "Cu", "Cu", "Cu", "Al", "Al", "Pd", "Pd", "Pd", "Pd", "Pd", "Pd", "Pd", "Al", "Al", "Pd", "Al", "Al", "Pd", "Al", "As", "As", "As", "As", "As", "Al", "Al", "Al", "Al", "Al", "As", "As", "As", "As", "As", "Al", "Al", "Al", "Al", "Al", "As", "As", "As", "As", "As", "Al", "Al", "Al", "Al", "Al", "As", "As", "As", "As", "As", "Al", "Al", "Al", "Al", "Al", "As", "As", "As", "As", "As", "Al", "Al", "Al", "Al", "Al", "As", "As", "As", "As", "As", "Al", "Al", "Al", "Al", "Al", "As", "As", "As", "As", "As", "Al", "Al", "Al", "Al", "Al", "Pd", "As", "As", "As", "Pd", "As", "Pd", "Pd", "Pd", "Pd", "Al", "As", "Pd", "Pd", "Pd", "Pd", "Cu", "Pd", "Al", "Al", "Cu", "Cu", "Cu", "Cu", "Al", "Cu", "Cu", "Cu", "Cu", "Al", "Pd", "Pd", "Pd", "Pd", "Pd", "Pd", "Pd", "Pd", "Pd", "Cu", "Cu", "Cu", "Cu", "Cu", "Cu", "Cu", "Cu", "Cu", "Pd", "Pd", "Pd", "Pd", "Pd", "Pd", "Pd", "Pd", "Pd", "Cu", "Cu", "Cu", "Cu", "Cu", "Cu", "Cu", "Cu", "Cu"], "cartesian_positions_angstrom": [[0.38, 2.676, -14.886], [-4.854, 5.4, -14.839], [-3.638, 8.022, -14.75], [-2.419, 4.049, -14.828], [3.172, 8.091, -14.741], [-0.929, 6.747, -14.77], [1.614, 5.29, -14.822], [0.304, 9.404, -14.687], [-2.365, 10.704, -14.563], [-5.658, 7.327, -13.334], [-1.594, 2.147, -13.364], [-6.766, 4.873, -13.281], [-0.415, 4.587, -13.373], [1.191, 7.302, -13.327], [-2.889, 6.056, -13.241], [-4.586, 9.946, -13.248], [-1.679, 8.668, -13.175], [-4.346, 3.469, -13.145], [-2.707, 10.782, -11.937], [1.479, 4.987, -11.806], [0.506, 9.366, -11.878], [-0.805, 6.593, -11.804], [3.222, 8.168, -11.867], [0.365, 2.695, -11.704], [-4.805, 5.579, -11.641], [-3.696, 8.134, -11.649], [-2.253, 4.034, -11.548], [1.117, 7.418, -10.62], [-1.541, 8.778, -10.51], [-4.866, 3.122, -10.436], [-1.653, 1.972, -10.191], [-2.681, 6.084, -10.161], [2.963, 5.996, -10.093], [-6.219, 6.162, -9.786], [-2.063, 4.0, -8.72], [2.059, 4.217, -8.552], [-6.072, 4.057, -8.533], [2.056, 8.084, -8.465], [-2.074, 7.808, -8.383], [-0.028, 4.092, -7.233], [-4.034, 4.006, -7.174], [-0.009, 7.976, -7.059], [-3.978, 12.01, -7.055], [-4.077, 8.032, -7.026], [-0.006, 10.036, -5.704], [-4.01, 5.986, -5.675], [-4.016, 10.034, -5.632], [0.002, 2.062, -5.741], [0.002, 5.981, -5.66], [2.007, 6.021, -4.257], [-2.007, 2.007, -4.257], [-2.007, 6.021, -4.257], [-2.007, 10.034, -4.257], [-6.021, 6.021, -4.257], [2.007, 8.028, -2.838], [-2.007, 4.014, -2.838], [-2.007, 8.028, -2.838], [-6.021, 4.014, -2.838], [2.007, 4.014, -2.838], [-4.014, 8.028, -1.419], [4.014, 8.028, -1.419], [0.0, 4.014, -1.419], [0.0, 8.028, -1.419], [-4.014, 4.014, -1.419], [-4.014, 10.034, 0.0], [0.0, 2.007, 0.0], [0.0, 6.021, 0.0], [-4.014, 2.007, 0.0], [-4.014, 6.021, 0.0], [-2.007, 6.021, 1.419], [-2.007, 10.034, 1.419], [-6.021, 6.021, 1.419], [2.007, 6.021, 1.419], [-2.007, 2.007, 1.419], [-2.007, 8.028, 2.838], [-6.021, 4.014, 2.838], [2.007, 4.014, 2.838], [2.007, 8.028, 2.838], [-2.007, 4.014, 2.838], [0.0, 4.014, 4.257], [0.0, 8.028, 4.257], [-4.014, 4.014, 4.257], [-4.014, 8.028, 4.257], [0.0, 0.0, 4.257], [0.023, 6.02, 5.702], [-4.004, 1.992, 5.68], [-4.007, 6.028, 5.665], [-4.007, 10.034, 5.686], [-0.03, 2.013, 5.708], [-1.992, 9.987, 7.08], [-6.015, 6.098, 7.066], [-2.008, 5.982, 7.084], [2.038, 6.067, 7.128], [-2.043, 2.025, 7.148], [-5.936, 4.033, 8.367], [-2.098, 7.964, 8.513], [1.921, 8.054, 8.604], [2.013, 4.085, 8.564], [-2.067, 4.004, 8.593], [-7.869, 4.229, 9.833], [-0.344, 7.553, 10.17], [-0.016, 4.034, 9.965], [-4.129, 4.235, 10.036], [-4.046, 7.846, 10.091], [2.017, 7.554, 11.113], [-3.749, 10.17, 11.153], [-6.741, 5.976, 11.293], [-0.265, 9.382, 11.87], [-4.291, 6.004, 11.752], [-1.69, 5.781, 11.762], [-5.724, 3.415, 12.042], [-2.882, 3.427, 12.096], [-2.618, 8.251, 12.318], [-0.035, 3.763, 12.376], [-1.041, 1.343, 12.631], [1.433, 5.927, 12.848], [-4.325, 10.933, 13.438], [0.945, 8.312, 13.775], [-6.807, 5.529, 13.765], [-5.382, 8.027, 13.813], [-1.422, 9.699, 14.106], [-0.743, 5.845, 14.075], [-4.422, 4.164, 14.099], [-3.13, 6.844, 14.236], [-1.626, 3.014, 14.334], [-0.902, 0.788, 15.267], [1.818, 6.266, 15.279], [-3.546, 9.136, 15.265], [0.587, 3.564, 15.371], [-6.481, 3.513, 15.347], [-3.543, 2.225, 15.557], [-4.999, 6.118, 15.549], [-2.522, 4.836, 15.616], [-0.786, 7.758, 15.665], [-0.23, 5.538, 16.819], [-2.928, 7.052, 16.814], [-5.548, 8.315, 16.826], [-7.046, 5.538, 16.896], [-1.443, 2.864, 16.921], [1.215, 8.21, 16.956], [-1.636, 9.656, 16.954], [-4.331, 10.933, 16.98], [-4.473, 4.131, 16.983], [-2.322, 4.914, 18.276], [0.542, 3.61, 18.411], [-4.986, 6.273, 18.339], [-3.496, 2.221, 18.425], [-0.914, 0.891, 18.569], [-6.408, 3.587, 18.549], [-0.923, 7.563, 18.376], [1.714, 6.165, 18.472], [-3.599, 8.948, 18.467], [-1.515, 3.014, 19.88], [-6.932, 5.646, 19.956], [-4.264, 4.277, 19.851], [1.009, 8.197, 19.918], [-4.34, 10.874, 19.979], [-1.523, 9.576, 19.874], [-0.333, 5.555, 19.868], [-5.547, 8.228, 19.959], [-2.967, 6.866, 19.822], [-2.309, 4.966, 21.43], [0.476, 3.652, 21.466], [-4.911, 6.227, 21.459], [-3.506, 2.302, 21.31], [-1.024, 0.925, 21.337], [-6.239, 3.558, 21.324], [-1.059, 7.502, 21.397], [1.64, 6.193, 21.418], [-3.47, 8.844, 21.39]]}, "structure_relaxed_in_r2scan": {"lattice_angstrom": [[4.014, 8.028, 0.0], [-8.028, 4.014, 0.0], [-0.633, -3.802, 37.596]], "species": ["Pd", "Pd", "Pd", "Pd", "Pd", "Pd", "Pd", "Pd", "Pd", "Cu", "Cu", "Cu", "Cu", "Cu", "Cu", "Cu", "Cu", "Cu", "Al", "Al", "Pd", "Pd", "Pd", "Pd", "Pd", "Pd", "Pd", "Al", "Al", "Pd", "Al", "Al", "Pd", "Al", "As", "As", "As", "As", "As", "Al", "Al", "Al", "Al", "Al", "As", "As", "As", "As", "As", "Al", "Al", "Al", "Al", "Al", "As", "As", "As", "As", "As", "Al", "Al", "Al", "Al", "Al", "As", "As", "As", "As", "As", "Al", "Al", "Al", "Al", "Al", "As", "As", "As", "As", "As", "Al", "Al", "Al", "Al", "Al", "As", "As", "As", "As", "As", "Al", "Al", "Al", "Al", "Al", "As", "As", "As", "As", "As", "Al", "Al", "Al", "Al", "Al", "Pd", "As", "As", "As", "Pd", "As", "Pd", "Pd", "Pd", "Pd", "Al", "As", "Pd", "Pd", "Pd", "Pd", "Cu", "Pd", "Al", "Al", "Cu", "Cu", "Cu", "Cu", "Al", "Cu", "Cu", "Cu", "Cu", "Al", "Pd", "Pd", "Pd", "Pd", "Pd", "Pd", "Pd", "Pd", "Pd", "Cu", "Cu", "Cu", "Cu", "Cu", "Cu", "Cu", "Cu", "Cu", "Pd", "Pd", "Pd", "Pd", "Pd", "Pd", "Pd", "Pd", "Pd", "Cu", "Cu", "Cu", "Cu", "Cu", "Cu", "Cu", "Cu", "Cu"], "cartesian_positions_angstrom": [[0.396, 2.675, -14.84], [-4.872, 5.392, -14.797], [-3.639, 8.019, -14.741], [-2.405, 4.037, -14.785], [3.16, 8.084, -14.73], [-0.926, 6.732, -14.767], [1.62, 5.274, -14.794], [0.331, 9.391, -14.684], [-2.381, 10.702, -14.546], [-5.647, 7.329, -13.304], [-1.59, 2.124, -13.345], [-6.782, 4.854, -13.262], [-0.41, 4.599, -13.352], [1.182, 7.298, -13.323], [-2.872, 6.062, -13.251], [-4.589, 9.938, -13.231], [-1.64, 8.669, -13.206], [-4.368, 3.431, -13.149], [-2.704, 10.766, -11.927], [1.473, 4.99, -11.785], [0.513, 9.346, -11.865], [-0.807, 6.612, -11.796], [3.201, 8.153, -11.866], [0.356, 2.688, -11.712], [-4.78, 5.56, -11.657], [-3.621, 8.102, -11.679], [-2.289, 4.025, -11.584], [1.136, 7.403, -10.579], [-1.536, 8.774, -10.482], [-4.859, 3.118, -10.425], [-1.653, 1.995, -10.184], [-2.647, 6.075, -10.151], [3.005, 5.964, -10.11], [-6.215, 6.158, -9.815], [-2.069, 4.02, -8.706], [2.062, 4.192, -8.561], [-6.053, 4.082, -8.522], [2.052, 8.157, -8.451], [-2.063, 7.802, -8.36], [-0.013, 4.094, -7.233], [-4.027, 4.008, -7.158], [0.003, 7.992, -7.055], [-3.98, 12.016, -7.067], [-4.078, 8.028, -7.034], [-0.008, 10.043, -5.691], [-4.013, 5.99, -5.663], [-4.015, 10.037, -5.64], [0.002, 2.059, -5.735], [0.004, 5.992, -5.659], [2.007, 6.021, -4.257], [-2.007, 2.007, -4.257], [-2.007, 6.021, -4.257], [-2.007, 10.034, -4.257], [-6.021, 6.021, -4.257], [2.007, 8.028, -2.838], [-2.007, 4.014, -2.838], [-2.007, 8.028, -2.838], [-6.021, 4.014, -2.838], [2.007, 4.014, -2.838], [-4.014, 8.028, -1.419], [4.014, 8.028, -1.419], [0.0, 4.014, -1.419], [0.0, 8.028, -1.419], [-4.014, 4.014, -1.419], [-4.014, 10.034, 0.0], [0.0, 2.007, 0.0], [0.0, 6.021, 0.0], [-4.014, 2.007, 0.0], [-4.014, 6.021, 0.0], [-2.007, 6.021, 1.419], [-2.007, 10.034, 1.419], [-6.021, 6.021, 1.419], [2.007, 6.021, 1.419], [-2.007, 2.007, 1.419], [-2.007, 8.028, 2.838], [-6.021, 4.014, 2.838], [2.007, 4.014, 2.838], [2.007, 8.028, 2.838], [-2.007, 4.014, 2.838], [0.0, 4.014, 4.257], [0.0, 8.028, 4.257], [-4.014, 4.014, 4.257], [-4.014, 8.028, 4.257], [0.0, 0.0, 4.257], [0.026, 6.023, 5.695], [-3.995, 1.995, 5.678], [-3.996, 6.03, 5.66], [-4.001, 10.037, 5.683], [-0.028, 2.014, 5.697], [-1.983, 9.986, 7.084], [-6.009, 6.098, 7.055], [-1.999, 5.993, 7.092], [2.043, 6.07, 7.127], [-2.03, 2.035, 7.151], [-5.919, 4.037, 8.364], [-2.096, 7.969, 8.529], [1.944, 8.065, 8.592], [2.009, 4.089, 8.545], [-2.049, 4.014, 8.599], [-7.873, 4.216, 9.798], [-0.336, 7.58, 10.176], [0.002, 4.025, 9.977], [-4.11, 4.208, 10.043], [-4.068, 7.862, 10.087], [2.01, 7.529, 11.129], [-3.755, 10.187, 11.134], [-6.787, 5.99, 11.256], [-0.306, 9.362, 11.903], [-4.331, 5.985, 11.732], [-1.767, 5.842, 11.782], [-5.714, 3.399, 12.068], [-2.862, 3.36, 12.078], [-2.722, 8.282, 12.35], [-0.039, 3.758, 12.409], [-1.031, 1.318, 12.619], [1.44, 5.898, 12.844], [-4.306, 10.93, 13.472], [0.966, 8.362, 13.834], [-6.812, 5.529, 13.766], [-5.381, 7.992, 13.816], [-1.437, 9.682, 14.131], [-0.745, 5.833, 14.085], [-4.414, 4.179, 14.093], [-3.115, 6.81, 14.239], [-1.639, 2.985, 14.337], [-0.875, 0.795, 15.284], [1.799, 6.259, 15.29], [-3.57, 9.119, 15.275], [0.582, 3.542, 15.413], [-6.474, 3.519, 15.347], [-3.568, 2.25, 15.569], [-4.998, 6.119, 15.552], [-2.508, 4.823, 15.625], [-0.782, 7.733, 15.694], [-0.241, 5.524, 16.831], [-2.933, 7.042, 16.824], [-5.556, 8.307, 16.839], [-7.027, 5.53, 16.909], [-1.459, 2.84, 16.914], [1.22, 8.231, 16.944], [-1.648, 9.645, 16.933], [-4.328, 10.922, 16.96], [-4.475, 4.143, 16.987], [-2.316, 4.906, 18.282], [0.514, 3.599, 18.41], [-4.975, 6.274, 18.35], [-3.535, 2.214, 18.417], [-0.908, 0.884, 18.549], [-6.394, 3.564, 18.534], [-0.915, 7.573, 18.369], [1.71, 6.176, 18.437], [-3.599, 8.944, 18.454], [-1.54, 2.997, 19.862], [-6.927, 5.635, 19.928], [-4.258, 4.267, 19.85], [1.017, 8.195, 19.9], [-4.34, 10.872, 19.948], [-1.546, 9.563, 19.866], [-0.318, 5.561, 19.854], [-5.563, 8.235, 19.928], [-2.953, 6.874, 19.813], [-2.304, 4.971, 21.412], [0.468, 3.625, 21.427], [-4.917, 6.235, 21.42], [-3.529, 2.276, 21.303], [-1.014, 0.914, 21.318], [-6.247, 3.554, 21.305], [-1.038, 7.512, 21.386], [1.667, 6.209, 21.398], [-3.502, 8.851, 21.373]]}}, {"contact_face": "(110)", "contact_strains_percent": [1.0, -4.8], "area_angstrom2": 48.3, "formula": "Al24As21Cu22Pd28", "electron_barrier_eV": 0.86, "hole_barrier_eV": 1.13, "interface_energy_J_per_m2": 0.02, "depth_of_the_deepest_atom_whose_bonding_differs_from_the_bulks_angstrom": 4.1, "k_mesh": [6, 4, 1], "largest_force_eV_per_angstrom": 0.045, "relaxation_settled": true, "thickest_mixed_layer_angstrom": 0.8, "contact_atoms": 50, "contact_atoms_over_3.6_angstrom_from_the_semiconductors": 25, "structure_from_the_learned_potential": {"lattice_angstrom": [[4.014, 4.014, 0.0], [-8.028, 4.014, 0.0], [4.13, 0.302, 34.132]], "species": ["Cu", "Cu", "Pd", "Pd", "Pd", "Pd", "Cu", "Cu", "Al", "Al", "Pd", "Cu", "Pd", "Cu", "Pd", "Pd", "Al", "As", "As", "As", "Al", "Al", "Al", "As", "As", "As", "Al", "Al", "Al", "As", "As", "As", "Al", "Al", "Al", "As", "As", "As", "Al", "Al", "Al", "As", "As", "As", "Al", "Al", "Al", "As", "As", "As", "Al", "Al", "Al", "As", "As", "As", "Pd", "Pd", "Pd", "Pd", "Al", "Al", "Al", "Pd", "Pd", "Pd", "Pd", "Cu", "Cu", "Cu", "Cu", "Pd", "Pd", "Pd", "Pd", "Cu", "Cu", "Cu", "Cu", "Pd", "Pd", "Pd", "Pd", "Cu", "Cu", "Cu", "Cu", "Pd", "Pd", "Pd", "Pd", "Cu", "Cu", "Cu", "Cu"], "cartesian_positions_angstrom": [[1.719, 3.988, -13.281], [-0.215, 2.024, -13.213], [-2.754, 2.53, -13.093], [-0.764, 4.53, -13.068], [-5.739, 5.542, -12.892], [-3.774, 7.52, -12.913], [-5.277, 3.026, -12.618], [-3.241, 5.036, -12.536], [0.198, 5.596, -11.063], [-6.755, 4.511, -10.876], [-1.331, 0.971, -11.104], [-1.799, 3.561, -10.928], [0.748, 2.988, -10.853], [-4.715, 6.53, -10.659], [-4.251, 4.016, -10.321], [-2.158, 6.008, -10.214], [-0.884, 2.165, -9.101], [2.029, 3.925, -8.69], [-6.069, 3.843, -8.524], [-2.009, 4.24, -8.461], [-4.055, 7.929, -7.126], [-4.046, 4.0, -7.122], [0.082, 4.122, -7.102], [-4.032, 5.985, -5.669], [-0.006, 2.004, -5.759], [-3.998, 2.043, -5.652], [-2.007, 2.007, -4.257], [-2.007, 6.021, -4.257], [2.007, 2.007, -4.257], [-2.007, 4.014, -2.838], [-6.021, 4.014, -2.838], [2.007, 4.014, -2.838], [0.0, 0.0, -1.419], [0.0, 4.014, -1.419], [-4.014, 4.014, -1.419], [0.0, 2.007, 0.0], [-4.014, 2.007, 0.0], [-4.014, 6.021, 0.0], [-2.007, 6.021, 1.419], [2.007, 2.007, 1.419], [-2.007, 2.007, 1.419], [-6.021, 4.014, 2.838], [2.007, 4.014, 2.838], [-2.007, 4.014, 2.838], [0.0, 4.014, 4.257], [-4.014, 4.014, 4.257], [0.0, 0.0, 4.257], [-3.949, 2.005, 5.671], [-4.08, 6.022, 5.68], [0.015, 2.008, 5.71], [-2.001, 5.933, 6.932], [-1.976, 1.916, 7.16], [1.99, 2.116, 7.208], [-1.814, 4.033, 8.424], [-6.234, 3.903, 8.282], [1.906, 4.085, 8.87], [-0.254, 4.597, 10.288], [-3.88, 7.847, 10.049], [-5.475, 5.626, 9.93], [-2.432, 2.605, 10.456], [-4.971, 3.165, 10.358], [-2.983, 5.161, 10.383], [0.079, 2.186, 10.537], [-1.863, 6.062, 12.379], [-3.885, 4.045, 12.457], [-0.919, 1.029, 12.454], [1.178, 3.091, 12.465], [-6.421, 4.578, 12.206], [-1.341, 3.568, 12.692], [-4.399, 6.541, 12.227], [0.615, 5.562, 12.698], [-5.297, 5.462, 14.408], [-0.258, 4.45, 14.886], [-3.288, 7.477, 14.38], [-2.274, 2.457, 14.868], [-4.8, 2.941, 14.666], [0.227, 1.953, 14.583], [-2.767, 4.976, 14.651], [2.246, 3.962, 14.642], [1.289, 2.885, 16.75], [-1.712, 5.893, 16.847], [-0.702, 0.9, 16.744], [-3.715, 3.902, 16.838], [-6.221, 4.384, 16.547], [-1.21, 3.392, 17.125], [-4.221, 6.407, 16.539], [0.805, 5.4, 17.11], [-0.19, 4.397, 19.293], [-3.229, 7.399, 18.724], [-2.211, 2.379, 19.295], [-5.223, 5.41, 18.749], [0.283, 1.892, 18.893], [-2.707, 4.894, 19.039], [2.294, 3.916, 18.865], [-4.723, 2.894, 19.0]]}, "structure_relaxed_in_r2scan": {"lattice_angstrom": [[4.014, 4.014, 0.0], [-8.028, 4.014, 0.0], [4.091, 0.362, 34.112]], "species": ["Cu", "Cu", "Pd", "Pd", "Pd", "Pd", "Cu", "Cu", "Al", "Al", "Pd", "Cu", "Pd", "Cu", "Pd", "Pd", "Al", "As", "As", "As", "Al", "Al", "Al", "As", "As", "As", "Al", "Al", "Al", "As", "As", "As", "Al", "Al", "Al", "As", "As", "As", "Al", "Al", "Al", "As", "As", "As", "Al", "Al", "Al", "As", "As", "As", "Al", "Al", "Al", "As", "As", "As", "Pd", "Pd", "Pd", "Pd", "Al", "Al", "Al", "Pd", "Pd", "Pd", "Pd", "Cu", "Cu", "Cu", "Cu", "Pd", "Pd", "Pd", "Pd", "Cu", "Cu", "Cu", "Cu", "Pd", "Pd", "Pd", "Pd", "Cu", "Cu", "Cu", "Cu", "Pd", "Pd", "Pd", "Pd", "Cu", "Cu", "Cu", "Cu"], "cartesian_positions_angstrom": [[1.719, 3.949, -13.256], [-0.203, 1.996, -13.175], [-2.748, 2.503, -13.089], [-0.753, 4.49, -13.087], [-5.728, 5.508, -12.881], [-3.776, 7.487, -12.908], [-5.284, 2.988, -12.673], [-3.227, 5.022, -12.577], [0.144, 5.596, -11.084], [-6.795, 4.522, -10.903], [-1.377, 0.975, -11.11], [-1.83, 3.599, -10.935], [0.696, 2.993, -10.828], [-4.77, 6.55, -10.66], [-4.288, 4.031, -10.4], [-2.218, 6.05, -10.24], [-0.99, 2.139, -9.094], [2.042, 3.883, -8.641], [-6.037, 3.953, -8.537], [-2.003, 4.247, -8.446], [-4.025, 7.946, -7.126], [-4.039, 4.008, -7.11], [0.087, 4.123, -7.104], [-4.023, 6.0, -5.658], [0.003, 2.01, -5.738], [-4.0, 2.044, -5.644], [-2.007, 2.007, -4.257], [-2.007, 6.021, -4.257], [2.007, 2.007, -4.257], [-2.007, 4.014, -2.838], [-6.021, 4.014, -2.838], [2.007, 4.014, -2.838], [0.0, 0.0, -1.419], [0.0, 4.014, -1.419], [-4.014, 4.014, -1.419], [0.0, 2.007, 0.0], [-4.014, 2.007, 0.0], [-4.014, 6.021, 0.0], [-2.007, 6.021, 1.419], [2.007, 2.007, 1.419], [-2.007, 2.007, 1.419], [-6.021, 4.014, 2.838], [2.007, 4.014, 2.838], [-2.007, 4.014, 2.838], [0.0, 4.014, 4.257], [-4.014, 4.014, 4.257], [0.0, 0.0, 4.257], [-3.934, 1.998, 5.659], [-4.068, 6.028, 5.672], [0.019, 2.008, 5.711], [-1.984, 5.951, 6.932], [-1.972, 1.921, 7.17], [2.007, 2.115, 7.212], [-1.874, 4.042, 8.411], [-6.125, 3.925, 8.271], [1.921, 4.079, 8.872], [-0.274, 4.586, 10.268], [-3.81, 7.809, 10.048], [-5.503, 5.655, 10.001], [-2.436, 2.593, 10.455], [-4.974, 3.148, 10.386], [-3.003, 5.15, 10.403], [0.069, 2.171, 10.55], [-1.862, 6.046, 12.391], [-3.88, 4.041, 12.47], [-0.918, 1.021, 12.449], [1.175, 3.075, 12.473], [-6.424, 4.558, 12.236], [-1.333, 3.553, 12.665], [-4.389, 6.541, 12.26], [0.612, 5.555, 12.672], [-5.314, 5.47, 14.423], [-0.268, 4.454, 14.84], [-3.299, 7.478, 14.403], [-2.287, 2.464, 14.826], [-4.812, 2.95, 14.678], [0.208, 1.951, 14.58], [-2.778, 4.979, 14.667], [2.239, 3.975, 14.637], [1.293, 2.877, 16.725], [-1.711, 5.889, 16.853], [-0.7, 0.891, 16.732], [-3.714, 3.894, 16.842], [-6.216, 4.378, 16.576], [-1.204, 3.384, 17.068], [-4.22, 6.394, 16.564], [0.804, 5.392, 17.054], [-0.22, 4.422, 19.25], [-3.254, 7.419, 18.734], [-2.237, 2.401, 19.239], [-5.244, 5.426, 18.771], [0.266, 1.918, 18.873], [-2.73, 4.916, 19.033], [2.262, 3.927, 18.84], [-4.752, 2.915, 18.991]]}}], "notes_on_the_results": {"notes": ["in 2 of its 4 cells the two crystals have mixed, so the interface isn't abrupt: the barrier there is that of the mixed layer found, and not of the contact's own crystal and face, and the interface energy includes the heat of that reaction, as far as this thin cell and short search let it go", "the search could add or remove atoms at the chemical potentials given, as if from a reservoir, and the interface energy includes what that gained; had the two crystals been their only source, with pure elements left over, the same cells would give 0.51 J/m², or less if those elements reacted in turn"]}, "run_times": ["structure search with the learned potential PET-MAD, 6 runs (95 to 213 atoms): 453 to 1,232 s each on 16 vCPUs (AMD EPYC).", "r²SCAN relaxation in our DFT code, 4 runs (95 to 185 atoms): 219 to 356 s each on 16 vCPUs (AMD EPYC, Intel Xeon).", "r²SCAN single point in our DFT code (136 atoms): 1,668 s on 16 vCPUs (Intel Xeon).", "r²SCAN single point in our DFT code, 2 runs (170 to 185 atoms): 212 to 376 s each on 60 vCPUs (AMD EPYC, Intel Xeon).", "r²SCAN single point in our DFT code (95 atoms): 158 s on 16 vCPUs (AMD EPYC)."]}